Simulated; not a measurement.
{"formula": "AgZnAsO4", "space_group": "I-4", "property": "quasiparticle band gap", "method": {"name": "G₀W₀ from r²SCAN with the DFT code's correction for the incomplete basis and the self-energy's off-diagonal terms, without phonons or spin–orbit coupling, but for the values that name the coupling", "program": "The DFT code, with the basis correction and the off-diagonal terms from", "known_error": "In our tests on 29 compounds of Ag, G₀W₀ from r²SCAN with the basis correction and the self-energy's diagonal alone missed 16 measured band gaps by 0.2 eV on average (by 7% in the median) and by 0.4 at worst, and was too wide in 4 and too narrow in 12. It lay from 0.27 eV below to 0.70 eV above the 13 measured optical gaps, which excitons can lower, and differed from them by 9% in the median. Spin–orbit coupling was included in those tests. This record also has the off-diagonal terms, which usually narrow the gaps of Zn's oxides. With them, we have no test against measurement on like compounds."}, "notes": ["For the gap with spin–orbit coupling, each band edge is moved as the coupling moves it in r²SCAN.", "Excitons absorb light below this gap: by some tens of meV in a covalent semiconductor, by up to several tenths of an eV in an oxide, and by 1 to 4 eV where molecular ions or separate groups, such as NO₂⁻ or VO₄³⁻, hold them.", "Coordinates of k are in the reciprocal axes of the conventional cell."], "structure": {"cell": {"a": 5.048, "c": 8.002}, "sites": [["Ag", "2a", 0, 0, 0], ["Zn", "2c", 0, 0.5, 0.25], ["As", "2b", 0, 0, 0.5], ["O", "8g", 0.1661, 0.2216, 0.3805]], "relaxed_in": "r²SCAN", "starting_structure": "a calculated one from the Alexandria database"}, "values": {"band_gap_eV": 3.79, "gap_type": "indirect", "valence_top_at": "zone-boundary point k = (0.5, 0, 0.5)", "conduction_bottom_at": "Γ", "least_direct_gap_eV": 4.43, "least_direct_gap_at": "Γ", "numerical_error_eV": 0.29, "quasiparticle_weight_at_valence_top": 0.77, "quasiparticle_weight_at_conduction_bottom": 0.83, "gap_between_the_same_states_in_r²SCAN_eV": 1.51, "gap_between_the_same_states_with_bare_exchange_eV": 11.2, "band_gap_with_spin_orbit_eV": 3.73, "valence_top_with_spin_orbit_at": "near k = (0.02, 0.58, 0.02)", "least_direct_gap_with_spin_orbit_eV": 4.37}, "ground_state": {"method": "r²SCAN", "program": "dft", "energy_above_hull_meV_per_atom": 19, "band_gap_eV": 1.5, "magnetic_order": "none"}, "notes_on_the_results": {"notes": ["On 128 k-points, with the screening and the empty bands cut off at 100 eV, G₀W₀'s gap is an unconverged 3.13 eV between the two states that form the edges with the basis correction, but before the bands mix. Extrapolating the mesh, from 64 and 128 points, changes that by −0.01 eV. The DFT code's own correction for the incomplete basis, taken from two further runs on that finer mesh, one without it and one with it and with the program's own choice of bands and screening cutoff, changes it by +0.73 eV. The self-energy's off-diagonal terms, which let the bands mix, are from one more run on that mesh, and change the gap by −0.06 eV. The numerical error is about ±0.29 eV, mostly from the basis. The basis's share of that error isn't measured for this crystal, but is taken as 40% of the correction, and at least 0.25 eV. That of the mixing isn't estimated, and is left out.", "G₀W₀ more than doubles r²SCAN's gap, so it depends more than usual on that start. In our tests on 14 such crystals (with an extrapolated basis), a start from HSE06 gave 0.1 to 1.3 eV more, with a median of 0.45.", "Where r²SCAN mixes Zn's filled 3d levels into the valence top, the off-diagonal terms can undo part of that and raise the top, though no second code has checked by how much.", "The weights Z, the gaps between the same states and any remark on the bands' order are for the states before they mix.", "The compact d levels of Ag and Zn converge very slowly with the basis in GW, so where they form a band edge, the gap rests on the DFT code's correction for that basis, and may be off by a few tenths of an eV. Its accuracy isn't established for Zn, where the error may be larger.", "The quasiparticle equation is linearised, but for the off-diagonal terms' effect, which is the difference between its roots with and without them. The weights Z are from the runs without the basis correction.", "The DFT code gives the quasiparticle levels and their correction for the basis, and our own scripts extrapolate them in k-points and interpolate them onto a denser mesh of k-points."]}, "run_times": {"this_property": ["G₀W₀@r²SCAN quasiparticle energies with their ground state (7 atoms, 4×4×4 k-mesh, 266 bands, 100 eV screening cutoff): 37 s on 4 vCPUs (Intel Xeon).", "G₀W₀@r²SCAN quasiparticle energies with their ground state (7 atoms, 128 k-points, 266 bands, 100 eV screening cutoff): 26 s on 16 vCPUs (Intel Xeon).", "G₀W₀@r²SCAN quasiparticle energies without the basis correction, with their ground state (7 atoms, 128 k-points, 266 bands, 100 eV screening cutoff): 5.0 min on 4 vCPUs (Intel Xeon).", "G₀W₀@r²SCAN quasiparticle energies with the basis correction, with their ground state (7 atoms, 128 k-points, 181 bands, 100 eV screening cutoff): 4.2 min on 4 vCPUs (Intel Xeon).", "G₀W₀@r²SCAN quasiparticle energies with the basis correction and off-diagonal terms, with their ground state (7 atoms, 128 k-points, 181 bands, 100 eV screening cutoff): 2.6 min on 4 vCPUs (Intel Xeon).", "r²SCAN+SOC single point with band energies (7 atoms, 5×5×5 k-mesh, with a search for the band edges over many further k-points): 8 s on 16 vCPUs (Intel Xeon).", "r²SCAN single point with band energies (7 atoms, 5×5×5 k-mesh, bands at 2 k-points): 7 s on 4 vCPUs (Intel Xeon).", "Together these used 59 vCPU-minutes."]}}